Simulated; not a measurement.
{"material": "amorphous SiO₂/largely crystalline HfO₂ with an oxide layer of 75% P and 25% Ga", "family": "dipole layers between amorphous silica and largely crystalline hafnia", "design": {"dopant": "P", "codopant": "Ga", "share": 25}, "added_cations_1e14_per_cm2": {"Ga": 1.81, "P": 5.44}, "method": "Learned potentials made this structure. NEP89 quenched the two films, and PET-MAD relaxed them, and then, with every mass set to 25 u, melted the middle of the stack at 5000 K, held it at 3200 K for 4.5 ps, cooled it to 1400 K in 9 ps and then to 100 K, and relaxed it. r²SCAN at 500 eV (PAW, Γ point, dipole correction) then relaxed it for up to 12 steps, towards 0.12 eV/Å. Atoms tagged 0 stayed where the potentials put them, and those tagged 2 moved as one body. The undoped stacks' and crystalline oxides' values were calculated beforehand in the DFT code, with the same PAW files. A threshold shift is the vacuum step of a blank, which is the same stack with a layer of HfO₂, less this stack's. In trials with P alone, no chain of bonds joined the silica to the hafnia in 3 of 16 cells. The shift of such a cell is that of two separate faces with the oxide between them, and not of a bonded gate stack.", "check_against_measurements": "This method missed its check: for six elements, differences between mean shifts were 0.32 V off, where 0.25 was allowed and predicting no change gives 0.44. That supports a large change's direction, and not its size. The other quantities are unchecked. No measured shift was compared for Ga. No measured shift was compared for P.", "limits": "There is no silicon channel, gate metal or fixed charge, and the layer was put at the interface by hand. The potentials have no explicit long-range electrostatics. PET-MAD's energies favour large dipoles more than r²SCAN's do, so it probably exaggerates differences between layers. The slab's free faces can set its gap. The melt's height is fixed by an assumed volume for each oxide, which the added thickness mostly repeats.", "note": "This is one small glass. Its step scatters from glass to glass by 0.6 to 1.2 V, depending on the layer, so only the mean of many is a prediction. A state's shares are as the DFT code divides it among the atoms, and another division would give other shares.", "zero_of_the_shifts": "The blank only adds HfO₂ to HfO₂, which should shift nothing, yet its vacuum step lies 0.26 ± 0.05 V from that of the stack with no layer, for an unknown cause. So the zero of these shifts is unsure by about that much, and those from the blank were mostly more negative than the measured ones.", "threshold_shift_of_all_cells_V": {"mean": -0.287, "standard_error": 0.1, "cells": 124, "mean_from_the_stack_with_no_layer": -0.021}, "r2SCAN": {"vacuum_step_hafnia_less_silica_eV": -0.311, "slab_gap_eV": 4.143, "highest_filled_state_shares": {"O": 0.95, "Si": 0.0, "Hf": 0.05, "Ga": 0.0, "P": 0.0}, "lowest_empty_state_shares": {"O": 0.48, "Si": 0.01, "Hf": 0.48, "Ga": 0.02, "P": 0.01}, "threshold_shift_V": -1.084, "largest_force_left_eV_per_angstrom": 0.103, "dopants": {"Ga": {"effective_coordination_number": 3.47, "oxygen_bond_angstrom": 1.807, "share_of_its_oxygens_on_Si": 0.0, "share_of_its_oxygens_on_Hf": 0.71}, "P": {"effective_coordination_number": 3.88, "oxygen_bond_angstrom": 1.534, "share_of_its_oxygens_on_Si": 0.36, "share_of_its_oxygens_on_Hf": 0.32}}, "Si_O_Si_bridges": 43, "oxygens_on_one_Si": 10, "O_O_bonds": 0}, "structure_from_the_learned_potentials": {"cell_angstrom": [10.5, 10.5, 30.0], "elements": "O O Si O Si O O O O O Si Si O O O O O O O Si O O Si O O O O O Si O O O O Si O Si O Si O O Si O O O Si O O O Si O Si Si Si Si Si O O O O O O O O O Si Si Si Si O Si O Si O O O Hf O O O O O O O Hf Hf O O O O O Hf Hf O O O O O O Hf Hf O O Hf O Hf O O Hf Hf O Hf Hf O O Hf O Hf O O Hf O O O O O O Hf O Hf O O Hf O O O Hf O Hf Hf O O Hf Hf O O Ga O P O P O P P O O O O O P O O O P O O O Ga O O O", "tags": "11101100100001111100010011001010101110101001101101000000001100000111111121221212111222211121221111211111122112211222122221212222112211121122211211111111111111111111111111", "positions_angstrom": [[0.623, 5.698, 11.964], [10.109, 4.351, 9.405], [0.704, 0.494, 8.789], [2.556, 7.418, 8.736], [1.888, 2.391, 12.755], [9.271, 3.636, 14.469], [2.048, 0.667, 7.909], [3.734, 3.728, 5.976], [1.168, 9.723, 9.715], [0.396, 8.59, 7.692], [4.088, 7.032, 8.386], [5.14, 9.681, 6.857], [4.251, 5.845, 7.298], [2.665, 1.253, 11.856], [5.192, 7.836, 12.165], [8.761, 6.058, 10.996], [0.296, 7.343, 10.023], [9.765, 7.912, 12.489], [7.866, 5.01, 7.587], [4.957, 4.532, 6.66], [5.914, 10.472, 8.058], [9.946, 0.575, 7.668], [1.022, 4.642, 8.549], [4.654, 8.32, 7.596], [8.117, 0.068, 9.457], [6.457, 8.878, 10.235], [7.579, 8.41, 7.887], [7.849, 2.363, 8.326], [8.887, 4.516, 10.497], [9.134, 9.117, 5.815], [0.362, 8.191, 14.71], [1.551, 3.405, 7.638], [9.143, 3.548, 11.756], [1.189, 8.236, 9.04], [7.426, 0.094, 15.311], [10.121, 6.812, 11.369], [6.883, 9.831, 12.757], [7.139, 3.821, 8.406], [3.075, 6.334, 11.686], [9.204, 5.132, 5.444], [2.013, 5.187, 11.336], [6.347, 9.361, 5.781], [3.873, 10.435, 6.184], [2.079, 4.96, 9.722], [7.894, 0.098, 13.789], [7.524, 7.031, 5.7], [7.397, 4.214, 9.945], [4.009, 2.87, 18.162], [2.306, 0.413, 6.326], [2.268, 3.784, 12.073], [7.704, 5.474, 6.038], [7.001, 9.549, 8.882], [0.225, 5.644, 5.831], [2.143, 3.384, 6.096], [7.676, 8.526, 6.262], [5.615, 3.677, 7.877], [6.231, 4.824, 5.632], [2.024, 1.841, 5.592], [4.842, 6.612, 9.772], [10.319, 1.548, 9.742], [0.423, 7.21, 5.375], [0.58, 5.734, 7.425], [1.295, 9.807, 5.66], [1.266, 4.502, 5.267], [0.193, 8.676, 6.1], [4.649, 6.527, 11.39], [5.684, 5.033, 13.707], [8.952, 1.27, 8.781], [5.286, 6.116, 14.798], [9.338, 2.72, 13.106], [4.568, 10.218, 11.426], [5.858, 9.214, 11.686], [9.163, 6.86, 22.899], [7.12, 3.328, 19.722], [7.413, 9.613, 24.672], [5.666, 8.324, 24.292], [4.041, 0.35, 21.016], [2.168, 4.341, 22.709], [4.537, 10.416, 18.207], [3.917, 1.93, 24.731], [2.662, 8.659, 19.581], [5.391, 8.093, 20.157], [6.786, 1.805, 17.515], [9.17, 3.082, 24.297], [0.415, 0.497, 23.198], [5.671, 4.332, 22.712], [0.419, 1.931, 24.726], [1.784, 0.294, 18.461], [1.596, 2.18, 20.113], [8.196, 1.588, 13.201], [9.164, 8.325, 24.291], [9.001, 9.792, 20.406], [3.911, 9.615, 24.667], [7.415, 7.173, 24.719], [4.134, 3.171, 20.827], [7.231, 9.817, 18.694], [7.376, 5.549, 21.115], [8.649, 5.345, 18.628], [7.415, 5.742, 23.192], [8.198, 0.248, 17.203], [8.943, 7.934, 19.784], [3.971, 7.539, 17.498], [5.707, 9.994, 20.108], [7.35, 0.225, 21.079], [2.169, 0.044, 20.442], [3.912, 7.175, 24.718], [3.915, 4.37, 24.664], [2.349, 3.934, 20.705], [2.825, 9.278, 17.601], [0.411, 9.616, 24.663], [3.914, 5.744, 23.192], [8.072, 3.394, 17.94], [9.702, 3.161, 19.341], [7.419, 1.928, 24.733], [3.916, 0.497, 23.204], [0.417, 4.371, 24.66], [5.276, 6.196, 16.802], [5.669, 9.583, 22.714], [2.166, 6.863, 22.894], [5.67, 3.079, 24.299], [2.168, 1.611, 22.91], [9.324, 2.061, 17.026], [5.665, 6.857, 22.902], [0.313, 0.008, 21.115], [2.163, 9.587, 22.709], [9.168, 4.336, 22.709], [2.168, 3.082, 24.295], [5.668, 1.608, 22.917], [3.935, 6.988, 19.569], [9.597, 0.36, 18.832], [9.166, 1.611, 22.913], [7.417, 0.494, 23.205], [0.487, 5.234, 21.007], [1.146, 7.977, 17.158], [6.882, 7.217, 17.213], [2.164, 8.327, 24.288], [4.55, 1.569, 15.646], [5.676, 4.38, 20.543], [0.414, 5.746, 23.187], [7.42, 4.369, 24.667], [9.159, 9.586, 22.712], [0.428, 1.875, 18.373], [9.142, 4.683, 20.539], [0.416, 7.175, 24.714], [3.816, 5.704, 21.074], [5.003, 1.519, 17.452], [1.722, 9.94, 15.934], [8.319, 4.81, 14.949], [0.359, 2.116, 13.072], [2.977, 3.903, 17.637], [4.802, 2.188, 10.769], [0.564, 8.914, 16.105], [4.222, 1.202, 11.662], [1.7, 3.138, 17.247], [5.291, 5.539, 18.82], [3.652, 4.737, 16.567], [4.768, 1.341, 13.206], [9.02, 6.069, 15.168], [4.261, 2.263, 14.361], [7.286, 4.788, 13.744], [9.726, 9.504, 16.496], [2.593, 4.844, 18.837], [0.033, 8.972, 13.342], [7.467, 4.321, 16.18], [5.352, 5.279, 12.152], [2.733, 2.404, 14.189], [8.063, 7.07, 18.508], [9.389, 9.929, 13.729], [1.218, 9.556, 12.741], [4.958, 3.603, 14.176]]}, "structure_after_r2SCAN": {"cell_angstrom": [10.5, 10.5, 30.0], "elements": "O O Si O Si O O O O O Si Si O O O O O O O Si O O Si O O O O O Si O O O O Si O Si O Si O O Si O O O Si O O O Si O Si Si Si Si Si O O O O O O O O O Si Si Si Si O Si O Si O O O Hf O O O O O O O Hf Hf O O O O O Hf Hf O O O O O O Hf Hf O O Hf O Hf O O Hf Hf O Hf Hf O O Hf O Hf O O Hf O O O O O O Hf O Hf O O Hf O O O Hf O Hf Hf O O Hf Hf O O Ga O P O P O P P O O O O O P O O O P O O O Ga O O O", "tags": "11101100100001111100010011001010101110101001101101000000001100000111111121221212111222211121221111211111122112211222122221212222112211121122211211111111111111111111111111", "positions_angstrom": [[0.684, 5.67, 11.947], [10.114, 4.344, 9.373], [0.696, 0.484, 8.776], [2.556, 7.418, 8.736], [2.012, 2.359, 12.702], [9.456, 3.625, 14.357], [2.048, 0.667, 7.909], [3.734, 3.728, 5.976], [1.159, 9.723, 9.706], [0.396, 8.59, 7.692], [4.088, 7.032, 8.386], [5.14, 9.681, 6.857], [4.251, 5.845, 7.298], [2.807, 1.245, 11.795], [5.245, 7.826, 12.16], [8.8, 6.016, 11.023], [0.3, 7.322, 10.006], [9.834, 7.886, 12.473], [7.866, 5.01, 7.587], [4.957, 4.532, 6.66], [5.914, 10.472, 8.058], [9.937, 0.568, 7.654], [1.022, 4.642, 8.549], [4.654, 8.32, 7.596], [8.115, 0.073, 9.455], [6.513, 8.828, 10.223], [7.579, 8.41, 7.887], [7.849, 2.363, 8.326], [8.911, 4.491, 10.482], [9.134, 9.117, 5.815], [0.526, 8.206, 14.634], [1.551, 3.405, 7.638], [9.231, 3.473, 11.675], [1.189, 8.236, 9.04], [7.591, 0.033, 15.258], [10.165, 6.772, 11.366], [7.017, 9.783, 12.721], [7.139, 3.821, 8.406], [3.14, 6.31, 11.684], [9.204, 5.132, 5.444], [2.076, 5.17, 11.322], [6.347, 9.361, 5.781], [3.873, 10.435, 6.184], [2.098, 4.96, 9.704], [8.043, 0.058, 13.738], [7.524, 7.031, 5.7], [7.414, 4.212, 9.941], [4.251, 2.952, 18.04], [2.306, 0.413, 6.326], [2.364, 3.763, 12.03], [7.704, 5.474, 6.038], [7.001, 9.549, 8.882], [0.225, 5.644, 5.831], [2.143, 3.384, 6.096], [7.676, 8.526, 6.262], [5.615, 3.677, 7.877], [6.231, 4.824, 5.632], [2.024, 1.841, 5.592], [4.866, 6.624, 9.755], [10.323, 1.544, 9.726], [0.423, 7.21, 5.375], [0.58, 5.734, 7.425], [1.295, 9.807, 5.66], [1.266, 4.502, 5.267], [0.193, 8.676, 6.1], [4.707, 6.52, 11.372], [5.828, 4.999, 13.615], [8.953, 1.27, 8.776], [5.526, 6.126, 14.687], [9.466, 2.666, 13.028], [4.696, 10.214, 11.398], [5.952, 9.182, 11.681], [9.373, 6.889, 22.776], [7.322, 3.388, 19.584], [7.623, 9.641, 24.549], [5.876, 8.352, 24.169], [4.247, 0.375, 20.896], [2.377, 4.369, 22.586], [4.76, 10.464, 18.118], [4.127, 1.959, 24.608], [2.871, 8.702, 19.43], [5.581, 8.102, 20.033], [7.012, 1.842, 17.41], [9.379, 3.11, 24.174], [0.625, 0.525, 23.075], [5.881, 4.36, 22.589], [0.629, 1.959, 24.602], [1.986, 0.33, 18.325], [1.816, 2.213, 19.982], [8.305, 1.559, 13.161], [9.374, 8.353, 24.168], [9.221, 9.828, 20.309], [4.12, 9.643, 24.543], [7.624, 7.201, 24.596], [4.348, 3.231, 20.704], [7.449, 9.813, 18.604], [7.587, 5.596, 20.984], [8.864, 5.397, 18.506], [7.625, 5.77, 23.069], [8.408, 0.275, 17.131], [9.183, 7.97, 19.69], [4.204, 7.616, 17.352], [5.914, 9.999, 20.037], [7.562, 0.257, 20.962], [2.376, 0.082, 20.314], [4.122, 7.203, 24.595], [4.125, 4.398, 24.541], [2.565, 3.966, 20.585], [3.068, 9.349, 17.47], [0.62, 9.644, 24.54], [4.123, 5.772, 23.069], [8.308, 3.444, 17.827], [9.925, 3.217, 19.215], [7.629, 1.957, 24.61], [4.126, 0.525, 23.081], [0.627, 4.4, 24.537], [5.502, 6.265, 16.693], [5.879, 9.611, 22.591], [2.376, 6.891, 22.771], [5.879, 3.107, 24.176], [2.378, 1.639, 22.787], [9.542, 2.096, 16.907], [5.875, 6.885, 22.779], [0.529, 0.054, 20.992], [2.372, 9.615, 22.585], [9.377, 4.364, 22.586], [2.378, 3.111, 24.172], [5.878, 1.636, 22.794], [4.114, 7.024, 19.427], [9.793, 0.421, 18.739], [9.376, 1.639, 22.79], [7.626, 0.522, 23.082], [0.704, 5.273, 20.884], [1.357, 8.034, 17.059], [7.126, 7.256, 17.09], [2.374, 8.355, 24.165], [4.708, 1.566, 15.579], [5.891, 4.442, 20.419], [0.624, 5.774, 23.064], [7.63, 4.397, 24.544], [9.369, 9.614, 22.589], [0.646, 1.915, 18.246], [9.365, 4.733, 20.42], [0.625, 7.204, 24.591], [4.027, 5.756, 20.944], [5.229, 1.573, 17.379], [1.977, 9.953, 15.771], [8.474, 4.796, 14.774], [0.482, 2.051, 12.98], [3.196, 3.963, 17.512], [4.946, 2.165, 10.693], [0.796, 8.967, 16.0], [4.365, 1.202, 11.61], [1.931, 3.182, 17.124], [5.498, 5.592, 18.677], [3.854, 4.807, 16.442], [4.911, 1.354, 13.143], [9.13, 6.092, 14.861], [4.387, 2.26, 14.303], [7.408, 4.636, 13.607], [9.985, 9.612, 16.386], [2.802, 4.896, 18.717], [0.166, 8.946, 13.258], [7.691, 4.352, 16.06], [5.449, 5.267, 12.076], [2.855, 2.371, 14.134], [8.262, 7.124, 18.428], [9.563, 9.954, 13.625], [1.35, 9.456, 12.588], [5.042, 3.616, 14.117]]}, "run_times": ["melt and quench of 2 cells with the learned potential PET-MAD, 64 runs (170 atoms): 2,056 to 5,456 s each on 4 vCPUs (AMD EPYC, Intel Xeon).", "r²SCAN relaxation, 127 runs (170 atoms): 117 to 1,226 s each on 16 vCPUs (AMD EPYC, Intel Xeon).", "HSE06 single point, 4 runs (170 atoms): 515 to 1,251 s each on 16 vCPUs (AMD EPYC, Intel Xeon)."]}